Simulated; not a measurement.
{"series": "Monolayers with Ru on the site of an anion", "what_changes": "the host", "about": "These values are gathered from the members' own records, and the series may have further members that aren't given here. A pair of members is compared in the methods that have both. The methods disagree on it if two put it in opposite orders, each by more than any stated margin, and it's otherwise too close to tell if one is within that margin. Signs are counted likewise. A percentage is null where the mean size is within the margin. Agreement between methods doesn't show that they're right.", "quantities": [{"quantity": "the neutral defect's formation energy, with every element from its own phase, in eV", "methods_and_checks": ["Plane-wave DFT, of single defects or pairs in free-standing monolayers, in cells of 72 to 252 sites at Γ, with no spin–orbit coupling. Each charge's lowest shape and spin was searched for, and charged cells are corrected to a lone defect. HSE06, r²SCAN+rVV10 and rev-vdW-DF2 are relaxed on their own lattices. The screened hybrid, whose exact exchange follows the sheet's screening, is a single point on HSE06's structure. X_Y is X on a site of Y, v a vacancy, ad an adatom and i an interstitial. The levels missed their lab check, by about 15% of the gap against 12 that were measured on substrates, and ordered those no better than chance. HSE06's type of doping was right in 24 of 26 cases. No formation energy was checked against a measurement."], "members": [{"member": "Ru_S in MoS₂", "note": "Its reservoir is a metal that HSE06 suits poorly.", "HSE06": 4.18, "r²SCAN+rVV10": 4.77, "rev-vdW-DF2": 5.01}, {"member": "Ru_S in WS₂", "note": "Its reservoir is a metal that HSE06 suits poorly.", "HSE06": 4.33, "r²SCAN+rVV10": 4.9, "rev-vdW-DF2": 5.12}, {"member": "Ru_Se in WSe₂", "note": "Its reservoir is a metal that HSE06 suits poorly.", "HSE06": 4.11, "r²SCAN+rVV10": 4.59, "rev-vdW-DF2": 4.7}, {"member": "Ru_Se in MoSe₂", "note": "Its reservoir is a metal that HSE06 suits poorly.", "HSE06": 4.1, "r²SCAN+rVV10": 4.61, "rev-vdW-DF2": 4.73}, {"member": "Ru_Te in MoTe₂", "note": "Its reservoir is a metal that HSE06 suits poorly.", "HSE06": 3.46, "r²SCAN+rVV10": 3.69, "rev-vdW-DF2": 3.49}, {"member": "Ru_N in h-BN", "note": "Its reservoir is a metal that HSE06 suits poorly. The defect bends or strains the whole cell, so its energies depend on the cell's size, and a substrate would change them.", "HSE06": 7.7, "r²SCAN+rVV10": 8.44, "rev-vdW-DF2": 8.27}, {"member": "Ru_Se in InSe", "note": "Its reservoir is a metal that HSE06 suits poorly.", "HSE06": 4.51, "r²SCAN+rVV10": 5.05, "rev-vdW-DF2": 5.07}, {"member": "Ru_S in HfS₂", "note": "Its reservoir is a metal that HSE06 suits poorly. At the charge 0, r²SCAN+rVV10 has another shape or spin than HSE06, and rev-vdW-DF2 starts from that.", "HSE06": 5.08, "r²SCAN+rVV10": 5.61, "rev-vdW-DF2": 5.22}, {"member": "Ru_Se in PtSe₂", "note": "Its reservoir is a metal that HSE06 suits poorly. The defect overlaps its images, so this value depends on the cell's size. In r²SCAN+rVV10 it moves by +0.21 eV from Γ to the zone's boundary.", "HSE06": 3.01, "r²SCAN+rVV10": 3.48, "rev-vdW-DF2": 3.79}, {"member": "Ru_S in SnS₂", "note": "Its reservoir is a metal that HSE06 suits poorly. At the charge 0 the same atoms were 1.0 eV lower as another defect, in HSE06, which isn't counted.", "HSE06": 2.63, "r²SCAN+rVV10": 3.37, "rev-vdW-DF2": 2.65}], "agreement": {"margin": 0.1, "all methods": {"on_each_member's_sign": {"agree": 10, "disagree": 0}, "on_each_pair's_order": {"agree": 38, "disagree": 1, "too_close_to_tell": 6}}, "r²SCAN+rVV10 against HSE06": {"on_each_member's_sign": {"agree": 10, "disagree": 0}, "on_each_pair's_order": {"agree": 42, "disagree": 0, "too_close_to_tell": 3}, "mean_difference": 0.54, "mean_absolute_difference_as_percent_of_the_mean_size": 12.5, "mean_absolute_difference_in_changes_between_members_as_percent_of_their_mean_size": 10.9}, "rev-vdW-DF2 against HSE06": {"on_each_member's_sign": {"agree": 10, "disagree": 0}, "on_each_pair's_order": {"agree": 38, "disagree": 1, "too_close_to_tell": 6}, "mean_difference": 0.494, "mean_absolute_difference_as_percent_of_the_mean_size": 11.5, "mean_absolute_difference_in_changes_between_members_as_percent_of_their_mean_size": 24.3}}}, {"quantity": "the (+1/0) level, in eV above the middle of each method's own gap", "methods_and_checks": ["Plane-wave DFT, of single defects or pairs in free-standing monolayers, in cells of 72 to 252 sites at Γ, with no spin–orbit coupling. Each charge's lowest shape and spin was searched for, and charged cells are corrected to a lone defect. HSE06, r²SCAN+rVV10 and rev-vdW-DF2 are relaxed on their own lattices. The screened hybrid, whose exact exchange follows the sheet's screening, is a single point on HSE06's structure. X_Y is X on a site of Y, v a vacancy, ad an adatom and i an interstitial. The levels missed their lab check, by about 15% of the gap against 12 that were measured on substrates, and ordered those no better than chance. HSE06's type of doping was right in 24 of 26 cases. No formation energy was checked against a measurement."], "members": [{"member": "Ru_S in MoS₂", "note": "HSE06's gap is 2.22 eV.", "HSE06": -0.65, "screened hybrid": -0.64, "r²SCAN+rVV10": -0.65, "rev-vdW-DF2": -0.71}, {"member": "Ru_S in WS₂", "note": "HSE06's gap is 2.36 eV.", "HSE06": -0.89, "screened hybrid": -0.88, "r²SCAN+rVV10": -0.85, "rev-vdW-DF2": -0.89}, {"member": "Ru_Se in WSe₂", "note": "HSE06's gap is 2.08 eV.", "HSE06": -0.81, "screened hybrid": -0.77, "r²SCAN+rVV10": -0.72, "rev-vdW-DF2": -0.74}, {"member": "Ru_Se in MoSe₂", "note": "HSE06's gap is 1.98 eV.", "HSE06": -0.6, "screened hybrid": -0.57, "r²SCAN+rVV10": -0.54, "rev-vdW-DF2": -0.59}, {"member": "Ru_Te in MoTe₂", "note": "HSE06's gap is 1.57 eV.", "HSE06": -0.6, "screened hybrid": -0.63, "r²SCAN+rVV10": -0.66, "rev-vdW-DF2": -0.93}, {"member": "Ru_N in h-BN", "note": "HSE06's gap is 5.67 eV.", "HSE06": -2.01, "screened hybrid": -1.76, "r²SCAN+rVV10": -2.3, "rev-vdW-DF2": -2.24}, {"member": "Ru_Se in InSe", "note": "HSE06's gap is 2.27 eV.", "HSE06": -0.8, "screened hybrid": -0.84, "r²SCAN+rVV10": -0.93, "rev-vdW-DF2": -0.74}, {"member": "Ru_S in HfS₂", "note": "HSE06's gap is 2.18 eV. At the charge 0, r²SCAN+rVV10 has another shape or spin than HSE06, and rev-vdW-DF2 starts from that. At the charge +1 the same atoms were 0.2 eV lower as another defect, in HSE06, which isn't counted."}, {"member": "Ru_Se in PtSe₂", "note": "HSE06's gap is 1.98 eV.", "HSE06": -0.76, "screened hybrid": -0.67, "r²SCAN+rVV10": -0.63, "rev-vdW-DF2": -0.55}, {"member": "Ru_S in SnS₂", "note": "Its atoms didn't stay as named."}]}, {"quantity": "the (0/-1) level, in eV above the middle of each method's own gap", "methods_and_checks": ["Plane-wave DFT, of single defects or pairs in free-standing monolayers, in cells of 72 to 252 sites at Γ, with no spin–orbit coupling. Each charge's lowest shape and spin was searched for, and charged cells are corrected to a lone defect. HSE06, r²SCAN+rVV10 and rev-vdW-DF2 are relaxed on their own lattices. The screened hybrid, whose exact exchange follows the sheet's screening, is a single point on HSE06's structure. X_Y is X on a site of Y, v a vacancy, ad an adatom and i an interstitial. The levels missed their lab check, by about 15% of the gap against 12 that were measured on substrates, and ordered those no better than chance. HSE06's type of doping was right in 24 of 26 cases. No formation energy was checked against a measurement."], "members": [{"member": "Ru_S in MoS₂", "note": "HSE06's gap is 2.22 eV.", "HSE06": 1.08, "screened hybrid": 1.1, "r²SCAN+rVV10": 0.98, "rev-vdW-DF2": 0.7}, {"member": "Ru_S in WS₂", "note": "HSE06's gap is 2.36 eV.", "HSE06": 1.02, "screened hybrid": 1.03, "r²SCAN+rVV10": 0.92, "rev-vdW-DF2": 0.62}, {"member": "Ru_Se in WSe₂", "note": "HSE06's gap is 2.08 eV.", "HSE06": 0.81, "screened hybrid": 0.8, "r²SCAN+rVV10": 0.69, "rev-vdW-DF2": 0.43}, {"member": "Ru_Se in MoSe₂", "note": "HSE06's gap is 1.98 eV.", "HSE06": 0.85, "screened hybrid": 0.8, "r²SCAN+rVV10": 0.63, "rev-vdW-DF2": 0.32}, {"member": "Ru_Te in MoTe₂", "note": "HSE06's gap is 1.57 eV.", "HSE06": 0.16, "screened hybrid": 0.22, "r²SCAN+rVV10": 0.22, "rev-vdW-DF2": 0.3}, {"member": "Ru_N in h-BN", "note": "HSE06's gap is 5.67 eV.", "HSE06": 1.02, "screened hybrid": 1.3, "r²SCAN+rVV10": 0.6, "rev-vdW-DF2": 0.56}, {"member": "Ru_Se in InSe", "note": "HSE06's gap is 2.27 eV.", "HSE06": 0.78, "screened hybrid": 0.78, "r²SCAN+rVV10": 0.73, "rev-vdW-DF2": 0.66}, {"member": "Ru_S in HfS₂", "note": "HSE06's gap is 2.18 eV. At the charge 0, r²SCAN+rVV10 has another shape or spin than HSE06, and rev-vdW-DF2 starts from that.", "HSE06": 0.78, "screened hybrid": 0.67, "r²SCAN+rVV10": 0.56, "rev-vdW-DF2": 0.44}, {"member": "Ru_Se in PtSe₂", "note": "HSE06's gap is 1.98 eV.", "HSE06": 0.9, "screened hybrid": 1.0, "r²SCAN+rVV10": 0.94, "rev-vdW-DF2": 0.73}, {"member": "Ru_S in SnS₂", "note": "HSE06's gap is 2.52 eV. At the charge -1, r²SCAN+rVV10 has another shape or spin than HSE06, and rev-vdW-DF2 starts from that. At the charge 0 the same atoms were 1.0 eV lower as another defect, in HSE06, which isn't counted.", "HSE06": 1.14, "screened hybrid": 1.08, "r²SCAN+rVV10": 1.02, "rev-vdW-DF2": 1.24}], "agreement": {"margin": 0.1, "all methods": {"on_each_member's_sign": {"agree": 10, "disagree": 0}, "on_each_pair's_order": {"agree": 19, "disagree": 7, "too_close_to_tell": 19}}, "screened hybrid against HSE06": {"on_each_member's_sign": {"agree": 10, "disagree": 0}, "on_each_pair's_order": {"agree": 28, "disagree": 1, "too_close_to_tell": 16}, "mean_difference": 0.024, "mean_absolute_difference_as_percent_of_the_mean_size": 8.2, "mean_absolute_difference_in_changes_between_members_as_percent_of_their_mean_size": 41.2}, "r²SCAN+rVV10 against HSE06": {"on_each_member's_sign": {"agree": 10, "disagree": 0}, "on_each_pair's_order": {"agree": 24, "disagree": 2, "too_close_to_tell": 19}, "mean_difference": -0.125, "mean_absolute_difference_as_percent_of_the_mean_size": 17.0, "mean_absolute_difference_in_changes_between_members_as_percent_of_their_mean_size": 55.2}, "rev-vdW-DF2 against HSE06": {"on_each_member's_sign": {"agree": 10, "disagree": 0}, "on_each_pair's_order": {"agree": 25, "disagree": 2, "too_close_to_tell": 18}, "mean_difference": -0.254, "mean_absolute_difference_as_percent_of_the_mean_size": 35.4, "mean_absolute_difference_in_changes_between_members_as_percent_of_their_mean_size": 93.9}}}]}